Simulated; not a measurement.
{"fragment": "CHOH", "formula": "CH2O", "face": "Mo(110)", "about": "Part of a network of reactions for the thermal atomic layer deposition of Mo on itself. The slab was cut from the crystal at rev-vdW-DF2's lattice (a = 3.149 Å), and is 6.7 Å thick, with its lowest 50% of atoms held. In rev-vdW-DF2's tests of this slab with Cl, CO and an adatom, a finer k-mesh than the energies' moved an energy of adsorption by up to 0.03 eV (1.5%), a wider cell (where the site was the same) by 0.02 eV (0.8%), and more held layers by 0.02 eV (0.9%), where the percentages are of those energies' mean size. ", "method": "Plane-wave PAW DFT. rev-vdW-DF2 made the structures and vibrations, from starts that learned potentials proposed, and r²SCAN+rVV10, optB88-vdW and RPBE are single points on those structures. optB88-vdW is close kin to rev-vdW-DF2, so their agreement shows little, and RPBE has no dispersion, so it binds large fragments too weakly. A star marks what is adsorbed. Each fragment is alone in its cell on a clean face, where a film that grows is crowded and rough. Energies are electronic, with no zero-point energy unless they say so. The slab is Mo64, with its lowest 32 atoms held, in a cell of 1.12 nm² by 22.5 Å, with a dipole correction. Its k-mesh is 2×2 shifted for structures and 3×3 for energies, which are extrapolated from a Gaussian smearing of 0.2 eV. Each energy had a search for lower electronic states. rev-vdW-DF2's also tested for a magnet, and the other methods have spin only where it found one. Free molecules and solids were relaxed in rev-vdW-DF2 too, in cells and meshes of their own, and each method has one cutoff for them and the slab. Atoms count as bonded within 1.22 times the sum of their covalent radii plus 0.1 Å, and hollows of different stacking aren't told apart. Wavenumbers are with the slab held still, so by the reduced mass the stretch of a bond to one of its atoms is too low, by up to about half where that atom is much the lighter.", "search": "The learned potential PET-MAD relaxed 40 starts, which were made by docking it at random sites. It then tried 16 changes to the lowest. Another learned potential relaxed 96 more starts. DFT relaxed 5 of the proposed structures.", "known_errors": ["Against 9 binding energies of H, O and small molecules on Ru, Rh and Ir, derived from measurements, the mean absolute error was 0.33 eV (29% of the mean size) in rev-vdW-DF2, 0.49 (43%) in r²SCAN+rVV10, 0.33 (29%) in optB88-vdW and 0.29 (25%) in RPBE. In rev-vdW-DF2, all of them were too strong. RPBE's error is mostly that of NH₃ and two alkanes, which it binds too weakly or not at all. In rev-vdW-DF2, 7 differences between them of over 0.2 eV (0.61 on average) were 25% off, and 100% had the right sign. So rev-vdW-DF2 missed our pass mark (0.2 eV and 25%, with differences under 50% off and 85% right in sign). Trends between faces are barely tested. No measured case had a halogen, a precursor or a large ligand, or was on Mo or a compound.", "A random 75 early fragments were searched again, about three times as hard and from another seed. In rev-vdW-DF2 that found a state over 0.1 eV lower (3% of a mean formation energy) in 6 of them, by at most 0.8 eV. The larger ones among them had had about 50 to 65 starts on PET-MAD, where later ones have 112."], "first_starts_that_became_something_else_on_PET-MAD": {"COH* + H*": 6}, "formation_energy_eV": {"reaction": "CH4(g) + H2O(g) → CHOH* + 2 H2(g)", "rev-vdW-DF2": 0.97, "r²SCAN+rVV10": 1.02, "optB88-vdW": 0.99, "RPBE": 1.75, "range": "0.78 eV, 66% of their mean size (0.05 eV without RPBE)", "signs": "agree"}, "in_rev-vdW-DF2": {"bonded": "C to 3 Mo; H to 1 Mo; O to 1 Mo", "bonds_to_the_slab_Å": {"C1–Mo(s)": [2.11, 2.2, 2.28], "H2–Mo(s)": [2.05], "O3–Mo(s)": [2.28]}, "own_bonds_Å": {"C1–H2": 1.16, "C1–O3": 1.45, "O3–H4": 0.98}, "bader_charge_e": -0.77, "bader_charges_e": {"C1": -0.29, "H2": -0.01, "O3": -1.03, "H4": 0.57}, "work_function_eV": {"clean": 4.84, "with_it": 4.6}, "d_band_centre_of_the_bonded_atoms_when_clean_eV": -0.21, "largest_move_of_a_slab_atom_Å": 0.13, "wavenumbers_cm-1": "149 190 282 336 469 576 598 864 1128 1298 2394 3498", "poses_and_their_eV_above_it_on_the_structures_mesh": [["C to 3 Mo; O to 2 Mo", -0.03], ["C to 3 Mo; H to 1 Mo; O to 1 Mo", 0.0], ["C to 3 Mo; H to 1 Mo; O to 1 Mo", 0.05], ["C to 3 Mo; H to 1 Mo", 0.08]], "structure_Å": "C1 0.00 0.00 1.47; H2 0.17 1.01 2.00; O3 -1.01 -0.65 2.28; H4 -0.66 -1.54 2.52; Mo(s) 1.26 -0.94 0.06; Mo(s) 0.19 1.69 0.06; Mo(s) -1.61 -0.84 0.09"}, "doubts": ["Some of these results are doubtful; see the notes after them."], "notes_on_the_results": {"doubts": ["In DFT 1 of its 5 starts didn't stay whole, and the lowest of those became COH* + H*, so this minimum may be a high and short-lived one, whose energy is no guide to how strongly the face binds it."]}, "run_times": ["a search for a fragment's poses with the learned potential PET-MAD (68 atoms): 107 s on 16 vCPUs (AMD EPYC).", "relaxations with a learned potential, and not DFT (68 atoms): 12 s on one shared H100.", "rev-vdW-DF2 relaxation of a slab, 6 runs (64 to 68 atoms): 29 to 79 s each on 16 vCPUs (AMD EPYC).", "rev-vdW-DF2 single point on a slab, with a search for lower electronic states, 4 runs (64 to 68 atoms): 19 to 316 s each on 16 vCPUs (AMD EPYC).", "r²SCAN+rVV10 single point on a slab, with a search for lower electronic states, 2 runs (64 to 68 atoms): 123 to 124 s each on 16 vCPUs (AMD EPYC).", "optB88-vdW single point on a slab, with a search for lower electronic states, 2 runs (64 to 68 atoms): 37 s each on 16 vCPUs (AMD EPYC).", "RPBE single point on a slab, with a search for lower electronic states, 2 runs (64 to 68 atoms): 31 to 32 s each on 16 vCPUs (AMD EPYC).", "rev-vdW-DF2 force constants of an adsorbate by finite differences in the DFT code (68 atoms): 232 s on 16 vCPUs (AMD EPYC)."]}